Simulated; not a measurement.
{"formula": "AuSn2Sb", "space_group": "R3m", "property": "orbital make-up of the electronic states", "method": {"name": "r²SCAN+rVV10, with Löwdin's projections of the states", "program": "our DFT code", "known_error": "In our tests on 61 crystals, our DFT code and VASP agreed within 0.05 eV on a centre and 1 point on a share nine times in ten, but another choice of orbitals often changes a share by 10 to 60% of itself, and typically moves a centre by 0.1 eV, or by 0.3 for an early metal's d and 0.7 for a metal's p."}, "notes": ["Our DFT code projects the states on free atoms' orbitals, made orthogonal by Löwdin's method, and our own script averages over energy, so counts and shares are approximate.", "A shell's centre is the mean energy of the middle 80% of its filled states, over all its element's atoms, and its marks are the means around their 10% and 90% points. Its count includes its share of the bonds, so a formally empty shell has one too.", "Energies are from the Fermi level, and states are counted down to −12 eV, or −17 for Sn 5s, Sn 5p, Sb 5s and Sb 5p. A shell may have gaps between its marks, so its centre is a mean and needn't be a level. Weight in a distant band can pull a mark far out, and the centre too.", "Densities of states are of both spins, and are converged to about 5%, except beside narrow peaks and in dips. Those at the Fermi level are averaged over about 0.1 eV, so beside a steep edge they take in its tail.", "The rest of the states lies in shells that aren't named, such as most elements' outer s, or in no orbital, as between the atoms. Most metals' empty p shells aren't projected on, so their neighbours' counts and shares take in part of that weight.", "These states are calculated without spin–orbit coupling, which would split Au 5d, Sb 5p and Sn 5p."], "caution": "The crystal's structure or ground state is in some doubt; see the notes after the results.", "values": {"filled_shells": {"Au 5d": {"electrons_per_atom": 9.6, "centre_eV": -4.92, "lower_mark_eV": -6.0, "upper_mark_eV": -3.7}, "Sn 5s": {"electrons_per_atom": 1.7, "centre_eV": -6.86, "lower_mark_eV": -10.1, "upper_mark_eV": -1.7}, "Sn 5p": {"electrons_per_atom": 2.4, "centre_eV": -3.45, "lower_mark_eV": -8.4, "upper_mark_eV": -0.5}, "Sb 5s": {"electrons_per_atom": 1.7, "centre_eV": -9.02, "lower_mark_eV": -11.2, "upper_mark_eV": -3.8}, "Sb 5p": {"electrons_per_atom": 3.2, "centre_eV": -2.94, "lower_mark_eV": -7.4, "upper_mark_eV": -0.6}}, "states_at_the_fermi_level_per_eV_per_atom": 0.48, "mean_states_per_eV_per_atom_in_ranges_from_the_fermi_level": {"−1.5 to 0 eV": 0.46, "−0.3 to 0 eV": 0.52, "0 to 0.3 eV": 0.41, "0 to 1.5 eV": 0.41}, "shares_at_the_fermi_level_percent": {"Sn 5p": 51, "Sb 5p": 22, "Sn 5s": 11, "Au 5d": 5, "Sb 5s": 3, "the rest": 8}, "states_at_the_fermi_level_per_eV_per_atom_of_its_element": {"Au 5d": 0.099, "Sn 5s": 0.11, "Sn 5p": 0.49, "Sb 5s": 0.053, "Sb 5p": 0.42}}, "structure": {"cell": {"a": 4.169, "c": 20.653}, "sites": [["Au", "3a", 0, 0, 0], ["Sn", "3a", 0, 0, 0.4039], ["Sn", "3a", 0, 0, 0.5907], ["Sb", "3a", 0, 0, 0.8339]], "relaxed_in": "r²SCAN+rVV10", "starting_structure": "a calculated one from the Alexandria database"}, "ground_state": {"method": "r²SCAN+rVV10", "program": "our DFT code", "energy_above_hull_meV_per_atom": 99, "magnetic_order": "none"}, "notes_on_the_results": {"notes": ["Within 1.5 eV of the Fermi level the density of states, per eV and atom and averaged over about 0.1 eV, is highest (0.54) at the lower end of that range. Within 1.5 eV of the Fermi level it is lowest (0.33) at +0.40 eV.", "The remaining notes are on the crystal's structure and ground state.", "Another structure of this formula, one from Alexandria in space group R-3m, lies 59 meV per atom below the crystal."]}, "run_times": {"this_property": ["Our DFT code, r²SCAN+rVV10 single point with density of states (4 atoms, 10×10×10 k-mesh, 18×18×18 k-mesh for the density of states): 39 s on 16 vCPUs (Intel Xeon)."]}}